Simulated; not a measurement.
{"formula": "Pt7Bi", "space_group": "Fm-3m", "property": "orbital make-up of the electronic states", "method": {"name": "r²SCAN, with Löwdin's projections of the states", "program": "our DFT code", "known_error": "In our tests on 61 crystals, our DFT code and VASP agreed within 0.05 eV on a centre and 1 point on a share nine times in ten, but another choice of orbitals often changes a share by 10 to 60% of itself, and typically moves a centre by 0.1 eV, or by 0.3 for an early metal's d and 0.7 for a metal's p."}, "notes": ["Our DFT code projects the states on free atoms' orbitals, made orthogonal by Löwdin's method, and our own script averages over energy, so counts and shares are approximate.", "A shell's centre is the mean energy of the middle 80% of its filled states, over all its element's atoms, and its marks are the means around their 10% and 90% points. Its count includes its share of the bonds, so a formally empty shell has one too.", "Energies are from the Fermi level, and states are counted down to −12 eV, or −17 for Bi 6s and Bi 6p. A shell may have gaps between its marks, so its centre is a mean and needn't be a level. Weight in a distant band can pull a mark far out, and the centre too.", "Densities of states are of both spins, and are converged to about 5%, except beside narrow peaks and in dips. Those at the Fermi level are averaged over about 0.1 eV, so beside a steep edge they take in its tail.", "The rest of the states lies in shells that aren't named, such as most elements' outer s, or in no orbital, as between the atoms. Most metals' empty p shells aren't projected on, so their neighbours' counts and shares take in part of that weight.", "These states are calculated without spin–orbit coupling, which would split Bi 6p and Pt 5d."], "structure": {"cell": {"a": 8.06}, "sites": [["Pt", "4a", 0, 0, 0], ["Pt", "24d", 0, 0.25, 0.25], ["Bi", "4b", 0.5, 0.5, 0.5]], "relaxed_in": "r²SCAN", "starting_structure": "a calculated one from the Open Quantum Materials Database"}, "values": {"filled_shells": {"Pt 5d": {"electrons_per_atom": 9.0, "centre_eV": -3.22, "lower_mark_eV": -5.7, "upper_mark_eV": -0.8}, "Bi 6s": {"electrons_per_atom": 1.8, "centre_eV": -11.48, "lower_mark_eV": -13.4, "upper_mark_eV": -1.8}, "Bi 6p": {"electrons_per_atom": 2.8, "centre_eV": -6.02, "lower_mark_eV": -8.0, "upper_mark_eV": -3.4}}, "states_at_the_fermi_level_per_eV_per_atom": 1.2, "mean_states_per_eV_per_atom_in_ranges_from_the_fermi_level": {"−1.5 to 0 eV": 1.08, "−0.3 to 0 eV": 1.27, "0 to 0.3 eV": 0.82, "0 to 1.5 eV": 0.5}, "shares_at_the_fermi_level_percent": {"Pt 5d": 93, "Bi 6p": 2, "Bi 6s": 1, "the rest": 5}, "states_at_the_fermi_level_per_eV_per_atom_of_its_element": {"Pt 5d": 1.28, "Bi 6s": 0.064, "Bi 6p": 0.15}}, "ground_state": {"method": "r²SCAN", "program": "our DFT code", "energy_above_hull_meV_per_atom": 70, "magnetic_order": "none"}, "notes_on_the_results": {"notes": ["Within 1.5 eV of the Fermi level the density of states, per eV and atom and averaged over about 0.1 eV, is highest (1.34) at −0.25 eV. Within 1.5 eV of the Fermi level it is lowest (0.23) at +1.35 eV."]}, "run_times": {"this_property": ["Our DFT code, r²SCAN single point with density of states (8 atoms, 8×8×8 k-mesh, 14×14×14 k-mesh for the density of states): 21 s on 4 vCPUs (AMD EPYC)."]}}